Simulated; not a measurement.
{"formula": "Ti5Ga2Sn", "space_group": "I4/mcm", "property": "Mössbauer parameters", "of": {"nucleus": "119Sn"}, "method": {"name": "r²SCAN", "program": "dft", "known_error": "In our tests its isomer shifts missed 27 measured ones by 0.12 mm/s on average, and its splittings were typically a quarter off, and too large for tin(II)."}, "notes": ["The parameters are for atoms at rest. Velocities are for the γ ray of 23.87 keV. The splitting has the sign of eQVzz, for the excited level's tabulated quadrupole moment Q of −132 mb (Stone, IAEA, INDC(NDS)-0833, 2021).", "The hyperfine field rests on the calculated magnetic order, leaves out its orbital and dipolar parts, and isn't given as a value. At Sb in Pd₂MnSb it was 15% too large (Phys. Rev. C 13, OSTI 7362589).", "The isomer shift is against CaSnO₃ or SnO₂, from the density at the nucleus by a straight line that is fitted to the measured shifts of 27 sites. How well it ranks similar crystals hasn't been tested.", "Spin–orbit coupling is left out, which can move the gradients at and beside Sn. In our tests it moved some heavy elements' by next to nothing, and Bi's in Bi₂Se₃ by over half.", "The gradients are those of the magnetic state, whose order, uneven filling of the orbitals or slight distortion can give a site a gradient or an asymmetry that the structure's symmetry forbids.", "The remaining notes are on the crystal's structure and ground state.", "r²SCAN can give a metal moments that are too large, or that the real one lacks, and can choose the wrong order."], "values": {"sites": {"Sn": {"isomer_shift_mm_per_s": 1.63, "quadrupole_splitting_mm_per_s": -0.23, "Vzz_1e21_V_per_m2": 2.82, "asymmetry": 0, "Vzz_axis": "along c (towards a neighbouring Ti)", "contact_hyperfine_field_T": null}}}, "structure": {"cell": {"a": 6.866, "c": 11.857}, "sites": [["Ti", "4c", 0, 0, 0], ["Ti", "16l", 0.1626, 0.6626, 0.1486], ["Ga", "8h", 0.3664, 0.8664, 0], ["Sn", "4a", 0, 0, 0.25]], "relaxed_in": "r²SCAN", "starting_structure": "a calculated one from the Alexandria database"}, "ground_state": {"method": "r²SCAN", "program": "dft", "energy_above_hull_meV_per_atom": 42, "magnetic_order": "ferromagnetic"}, "notes_on_the_results": {"notes": ["At Sn the calculation gives a contact hyperfine field of −39.8 T, counted as positive along the crystal's net spin moment.", "By Löwdin's projections, Sn's valence shell holds 1.37 s and 3.42 p electrons, of which the p orbital along the axis of Vzz holds 1.13 electrons, and the two across it 1.15 each on average. These counts move charge from anions to cations, so they compare only between sites with like neighbours, and to about 0.03 electron. In our tests an imbalance of under 0.2 electron followed the gradient poorly. In a few test crystals an s electron was worth about +3.6 mm/s of shift, and a p electron −0.4."]}, "run_times": {"this_property": ["r²SCAN single point with electric field gradients, 2 runs (16 atoms, spin-polarised): 18 s (7×7×7 k-mesh) and 1.9 min (800 k-points) on 16 vCPUs.", "r²SCAN single point (16 atoms, 7×7×7 k-mesh, spin-polarised): 23 s on 16 vCPUs (AMD EPYC).", "Together these used 41 vCPU-minutes."]}}